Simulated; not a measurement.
{"formula": "La2MgCoSn", "space_group": "P4/mmm", "property": "magnetic ground state among collinear orders", "method": {"name": "r²SCAN", "program": "dft", "known_error": "On metals of V to Ni other than oxides and halides in our tests, it told rightly whether a magnet has a net moment or is an antiferromagnet in 82 of 96, made strong magnets' net moments 14% too large on average, and gave moments to 13 of 22 that have no magnetic order. Its competing phases and elements may have used any of our builds. Put on one zero, their energies agreed within 0.13 meV per atom in nine of ten, but about one magnetic run in fifty ended in another state."}, "notes": ["The values leave out spin–orbit coupling.", "r²SCAN puts the magnetic metals Cr, Fe and Co too low in energy beside many of their compounds, so one that has been made can seem unstable, most of all where that element is among its competing phases."], "values": {"magnetic_order": "none", "kind_of_order_is_decided_in_this_method": true, "net_moment_μB_per_formula_unit": 0.0}, "structure": {"cell": {"a": 5.15, "c": 5.029}, "sites": [["La", "2e", 0, 0.5, 0.5], ["Mg", "1a", 0, 0, 0], ["Co", "1b", 0, 0, 0.5], ["Sn", "1c", 0.5, 0.5, 0]], "relaxed_in": "r²SCAN", "starting_structure": "a calculated one from the Alexandria database"}, "ground_state": {"method": "r²SCAN", "program": "dft", "energy_above_hull_meV_per_atom": 134}, "notes_on_the_results": {"notes": ["No lower state came from starting with parallel or opposed spins."]}}